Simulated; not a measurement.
{"formula": "ScPdAuAl", "space_group": "F-43m", "property": "optical response and colour of a metal", "method": {"name": "r²SCAN", "program": "dft", "known_error": "In our tests on 21 metals, its reflectance near 633 nm missed the measured one by 4 percentage points in the median, but by 19 to 28 in copper, TiN and AuAl₂, and in an earlier test by 38 in VN."}, "notes": ["The spectrum is that of independent particles, without local fields or spin–orbit coupling. The free electrons' damping isn't calculated, but taken as 0.1 eV. The transitions between bands are smeared by 0.1 eV, and their lifetimes, which would smooth peaks and dips, are left out.", "A reflectance is a flat surface's at normal incidence, and the colour is that of its mirror reflection in daylight. They and ε are means over polarisations. The film is free-standing and has that mean ε, and the sunlight is AM1.5G. The sphere is far smaller than the wavelength, and a value for a range is a mean over photon energy. The dip is the lowest clear local minimum from 390 to 750 nm, and its place is only rough.", "r²SCAN puts the filled d bands of Au too high, so any transitions from them begin too low, in a true metal by some tenths of an eV.", "The lowest plasmon is taken as the first energy at which ε₁ rises through zero with an ε₂ under 2, or under 5 if that zero is sharp. The strongest peak of energy loss can lie far higher. Over 8 eV ε₁ often grazes zero, so the plasmon can be many eV wide, and another zero could have counted. Its energy hasn't been tested against measurement."], "values": {"unscreened_plasma_energy_of_free_electrons_eV": 5.77, "lowest_plasmon_eV": 12.82, "interband_onset_eV": null, "reflectance_percent": {"450 nm": 30, "550 nm": 45, "633 nm": 68, "650 nm": 72}, "permittivity_at_633_nm": {"ε1": -7.8, "ε2": 6.1}, "dip_in_reflectance": {"wavelength_nm": 420, "reflectance_percent": 30}, "interband_ε2": {"0.5 eV": 75, "0.75 eV": 39, "1 eV": 37, "1.25 eV": 26, "1.5 eV": 13, "2 eV": 5.5, "3 eV": 7.0, "5 eV": 8.4}, "plasmonic_quality_−ε1/ε2_at_633_nm": 1.3, "colour_CIELAB": {"L*": 75, "a*": 12, "b*": 21, "C*": 24}, "sunlight_absorbed_by_an_opaque_piece_percent": 35, "daylight_through_a_10_nm_film_percent": 53, "absorption_of_a_small_sphere_in_water_um2_per_um3": {"400 to 700 nm": 28, "700 to 1350 nm": 4.0}, "mean_interband_ε2_from_800_to_2500_nm": 35}, "structure": {"cell": {"a": 6.445}, "sites": [["Sc", "4a", 0, 0, 0], ["Pd", "4c", 0.25, 0.25, 0.25], ["Au", "4d", 0.75, 0.75, 0.75], ["Al", "4b", 0.5, 0.5, 0.5]], "relaxed_in": "r²SCAN", "starting_structure": "a calculated one from the Open Quantum Materials Database"}, "ground_state": {"method": "r²SCAN", "program": "dft", "energy_above_hull_meV_per_atom": 60, "magnetic_order": "none"}, "notes_on_the_results": {"notes": ["The mean ε₁ first rises through zero at 2.50 eV, but with an ε₂ of 6.2 that is too damped to count as a plasmon. The lowest zero that is sharp, or has little loss, is the plasmon at 12.82 eV.", "Up to 8 eV, the mean ε₂ of the transitions between bands has local peaks of 76 at 0.5 eV, 12 at 3.7 eV and 10 at 5.7 eV. It is already over 1 at 0.3 eV, the lowest energy that is looked at, so no onset is given. A clear window, in which it stays under 1 just above the plasmon, is looked for only where the plasmon lies under 5 eV.", "Between 0.5 and 5 eV, a small sphere of it in water absorbs with its most prominent peak at 2.20 eV, where its cross-section for each volume is 40 μm² per μm³ and ε is −3.1 + 5.9i. The sphere's plasmon needs ε₁ near −3.5 and a small ε₂."]}, "run_times": {"this_property": ["r²SCAN single point with independent-particle optics (4 atoms, 1,024 k-points, 58 bands, k·p interpolation between the k-points): 25 s on 4 vCPUs (AMD EPYC)."]}}